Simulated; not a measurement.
{"formula": "C22H36N6NiO2S4", "space_group": "P-1", "property": "Bader charges", "method": {"name": "r²SCAN+rVV10, with Bader's analysis of the density", "program": "our DFT code", "known_error": "In our tests on over 100 crystals, our DFT code's and VASP's mean charges of an element differed by 0.01 e in the median, and by about 0.3 e at most, in perchlorates, where our DFT code's match a calculation with all the electrons."}, "notes": ["Sites are numbered by element in the order of the structure's list, and are given only where an element's atoms differ by 0.05 e or more.", "A Bader charge is not an oxidation state: in a salt it's usually smaller, and in an alloy it also counts how the atoms share the space.", "Our own script averages the atoms' charges, and gives any maximum of the density on a bond between two like atoms of a non-metal or metalloid to those atoms."], "caution": "The crystal's structure or ground state is in some doubt; see the notes after the results.", "structure": {"cell": {"a": 8.043, "b": 9.01, "c": 10.463, "alpha": 75.1, "beta": 64.55, "gamma": 88.66}, "sites": [["N", "2i", 0.3163, 0.6226, 0.5462], ["N", "2i", 0.4251, 0.082, 0.244], ["N", "2i", 0.4638, 0.7743, 0.0458], ["H", "2i", -0.0191, 0.229, 0.52], ["H", "2i", 0.0298, 0.2243, 0.2682], ["H", "2i", 0.0981, 0.4709, 0.5821], ["H", "2i", 0.052, 0.0427, 0.3669], ["H", "2i", 0.1019, 0.2763, 0.0454], ["H", "2i", 0.1077, 0.4919, 0.7432], ["H", "2i", 0.1581, 0.5639, 0.9648], ["H", "2i", 0.1817, 0.3515, 0.3859], ["H", "2i", 0.2147, 0.4976, 0.1142], ["H", "2i", 0.2017, 0.1666, 0.4856], ["H", "2i", 0.2634, 0.38, 0.6372], ["H", "2i", 0.2928, 0.3311, 0.8741], ["H", "2i", 0.2764, 0.7314, 0.7107], ["H", "2i", 0.4768, 0.8034, 0.5434], ["H", "2i", 0.3921, 0.5538, 0.9323], ["H", "2i", 0.4158, 0.7119, 0.1576], ["H", "2i", 0.4629, 0.7837, 0.3511], ["H", "2i", 0.4715, 0.6224, 0.6642], ["Ni", "1a", 0, 0, 0], ["C", "2i", 0.1159, 0.1619, 0.3166], ["C", "2i", 0.1203, 0.2318, 0.4337], ["C", "2i", 0.1897, 0.4833, 0.6316], ["C", "2i", 0.244, 0.3309, 0.9891], ["C", "2i", 0.2521, 0.4961, 1.001], ["C", "2i", 0.306, 0.1602, 0.1986], ["C", "2i", 0.3405, 0.8506, 0.0058], ["C", "2i", 0.3893, 0.6989, 0.6207], ["C", "2i", 0.3599, 0.2345, 0.0511], ["C", "2i", 0.3714, 0.6753, 0.402], ["C", "2i", 0.4037, 0.924, 0.853], ["O", "2i", 0.3264, 0.6102, 0.3284], ["S", "2i", 0.1195, 0.8558, 0.1306], ["S", "2i", 0.2459, 0.0187, 0.7977]], "relaxed_in": "r²SCAN+rVV10", "starting_structure": "a measured one from the Crystallography Open Database"}, "values": {"mean_charges_e": {"N": -1.32, "H": 0.07, "Ni": 0.54, "C": 0.36, "O": -1.25, "S": -0.1}, "charges_of_unlike_sites_e": {"N1": -1.31, "N2": -1.27, "N3": -1.37, "H1": 0.01, "H2": 0.0, "H3": 0.08, "H4": 0.04, "H5": 0.04, "H6": 0.04, "H7": 0.01, "H8": 0.03, "H9": 0.02, "H10": 0.02, "H11": 0.04, "H12": 0.03, "H13": 0.04, "H14": 0.07, "H15": 0.01, "H16": 0.55, "H17": 0.1, "H18": 0.05, "C1": 0.04, "C2": -0.03, "C3": 0.33, "C4": 0.04, "C5": -0.02, "C6": 0.56, "C7": 0.26, "C8": 0.33, "C9": 0.45, "C10": 1.48, "C11": 0.47, "S1": 0.0, "S2": -0.19}, "mean_basin_volumes_Å3": {"N": 13.6, "H": 6.3, "Ni": 13.3, "C": 8.5, "O": 17.6, "S": 27.1}}, "ground_state": {"method": "r²SCAN+rVV10", "program": "our DFT code", "energy_above_hull_meV_per_atom": 136, "magnetic_order": "none"}, "notes_on_the_results": {"notes": ["The remaining notes are on the crystal's structure and ground state.", "The crystal's relaxation moved far from the starting structure.", "Its volume ends 6% smaller than in the measured structure from which it began. The calculation leaves out thermal and zero-point expansion.", "In our tests on crystals of molecules, so narrow a gap in r²SCAN+rVV10 was typically 40 to 50% narrower than HSE06's."]}, "run_times": {"this_property": ["Our DFT code, r²SCAN+rVV10 single point with Bader charges (71 atoms, 64 k-points): 51 s on 16 vCPUs (AMD EPYC)."]}}